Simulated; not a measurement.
{"formula": "FeNb3S6", "space_group": "P6_322", "property": "optical response and colour of a metal", "method": {"name": "r²SCAN", "program": "dft", "known_error": "In our tests on 21 metals, its reflectance near 633 nm missed the measured one by 4 percentage points in the median, but by 19 to 28 in copper, TiN and AuAl₂, and in an earlier test by 38 in VN."}, "notes": ["The spectrum is that of independent particles, without local fields or spin–orbit coupling. The free electrons' damping isn't calculated, but taken as 0.1 eV. The transitions between bands are smeared by 0.1 eV, and their lifetimes, which would smooth peaks and dips, are left out.", "A reflectance is a flat surface's at normal incidence, and the colour is that of its mirror reflection in daylight. They and ε are means over polarisations. The film is free-standing and has that mean ε, and the sunlight is AM1.5G. The sphere is far smaller than the wavelength, and a value for a range is a mean over photon energy.", "These are the figures of the magnetic order that is given, and can change much with that order. The plasma energy and colour can be far off if the moments are false. Its magnetic order, with its orbitals, has less symmetry than the structure, and so adds to any difference between polarisations. Domains, or warmth, would average that part out.", "The lowest plasmon is taken as the first energy at which ε₁ rises through zero with an ε₂ under 2, or under 5 if that zero is sharp. The strongest peak of energy loss can lie far higher. Over 8 eV ε₁ often grazes zero, so the plasmon can be many eV wide, and another zero could have counted. Its energy hasn't been tested against measurement.", "The remaining notes are on the crystal's structure and ground state.", "Without a U, r²SCAN can turn an insulating sulfide or selenide with moments into a metal, as r²SCAN did GaV₄S₈ in our tests, though most such metals had no gap in HSE06 either.", "r²SCAN can give a metal moments that are too large, or that the real one lacks, and can choose the wrong order."], "values": {"unscreened_plasma_energy_of_free_electrons_eV": 1.48, "polarisation_of_plasmon_and_onset": "across c", "lowest_plasmon_eV": 21.75, "interband_onset_eV": null, "reflectance_percent": {"450 nm": 39, "550 nm": 37, "633 nm": 33, "650 nm": 33}, "permittivity_at_633_nm": {"ε1": 13, "ε2": 5.3}, "interband_ε2": {"0.5 eV": 11, "0.75 eV": 6.4, "1 eV": 5.4, "1.25 eV": 5.5, "1.5 eV": 5.7, "2 eV": 5.5, "3 eV": 12, "5 eV": 11}, "colour_CIELAB": {"L*": 67, "a*": -2, "b*": -3, "C*": 4}, "sunlight_absorbed_by_an_opaque_piece_percent": 66, "daylight_through_a_10_nm_film_percent": 40, "width_of_hyperbolic_range_eV": null, "absorption_of_a_small_sphere_in_water_um2_per_um3": {"400 to 700 nm": 7.3, "700 to 1350 nm": 3.8}, "mean_interband_ε2_from_800_to_2500_nm": 6.2}, "structure": {"cell": {"a": 5.804, "c": 12.241}, "sites": [["Fe", "2c", "1/3", "2/3", 0.25], ["Nb", "2a", 0, 0, 0], ["Nb", "4f", "1/3", "2/3", 0.5021], ["S", "12i", -0.0009, 0.3322, 0.6275]], "relaxed_in": "r²SCAN", "starting_structure": "a measured one from the Crystallography Open Database"}, "ground_state": {"method": "r²SCAN", "program": "dft", "energy_above_hull_meV_per_atom": 0, "magnetic_order": "antiferromagnetic"}, "notes_on_the_results": {"notes": ["The free electrons' plasma energy is 1.48 eV (1.7 across c and 0.8 along c). The plasmon is given for light polarised across c, where the crystal conducts best. That polarisation's ε₁ first rises through zero at 0.66 eV, but with an ε₂ of 9.0 that is too damped to count as a plasmon. The lowest zero that is sharp, or has little loss, is the plasmon at 21.75 eV.", "Up to 8 eV, the mean ε₂ of the transitions between bands has local peaks of 13 at 3.0 eV and 11 at 5.0 eV. For light polarised across c, the ε₂ of the transitions between bands is already over 1 at 0.3 eV, the lowest energy that is looked at, so no onset is given. A clear window, in which it stays under 1 just above the plasmon, is looked for only where the plasmon lies under 5 eV.", "At 633 nm, by axis, ε is 15 + 5.5i across c and 7.5 + 4.9i along c. Depending on the polarisation, it reflects 37% across c and 27% along c, a contrast of 11 points by the unrounded values.", "Between 0.5 and 5 eV, a small sphere of it in water absorbs with its most prominent peak at 0.63 eV, where its cross-section for each volume is 5.7 μm² per μm³ and ε is −1.3 + 6.9i for the polarisation that absorbs most. By 5 eV that cross-section has risen further, to 30. The sphere's plasmon needs ε₁ near −3.5 and a small ε₂.", "From 6.14 eV to 6.55 eV, ε₁ is negative for one polarisation and positive for another, and that is the widest of several such stretches. But to count as hyperbolic it has to be larger in size than ε₂ in both, and no such range is 0.05 eV wide. Within that stretch it comes nearest at 6.32 eV, where ε is −0.34 + 7.9i across c and 1.1 + 11i along c.", "The order of its spins splits polarisations that the structure makes alike, so its contrast between polarisations and any hyperbolic range may owe something to that order, and aren't given as values."]}, "run_times": {"this_property": ["r²SCAN single point with independent-particle optics (40 atoms, 120 k-points, 288 empty bands, spin-polarised): 5.9 h on 16 vCPUs (AMD EPYC)."]}}